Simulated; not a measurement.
{"formula": "HfZr3S8", "space_group": "R-3m", "property": "lattice thermal conductivity", "of": {"temperature_K": 300}, "method": {"name": "the phonons' Boltzmann equation with three-phonon, four-phonon and isotope scattering, and wave-like tunnelling between branches, on forces from r²SCAN+rVV10", "program": "The DFT code, phono3py 4.13 and FourPhonon 1.3, with our own scripts for the force constants", "known_error": "In our test of r²SCAN+rVV10 near 300 K on 14 crystals of layers or chains, and none of molecules, it was typically a factor of 1.4 from the measured value, and mostly too high."}, "notes": ["Hf and Zr are ordered here on sites with like surroundings, over which a real sample may mix them at random. The conductivity is the ordered model's. Scattering by disorder is left out, so the disordered alloy's may be several times lower, above all where it mixes unlike masses.", "The conductivity is a mean over directions, for the perfect lattice as it is at 0 K, whether or not that survives to this temperature.", "The force constants were fitted to the forces in 90 randomly displaced supercells, with Born charges found by perturbation theory with r²SCAN.", "Across weak bonds the value is the least sure: in three layered crystals, other random supercells moved it by 11 to 24%, and the ratio of the best direction to the worst by up to 37%.", "The strongest bonds set the cubic forces' share, which says little of a loosely held atom.", "The carriers' medians are weighted by the heat that each mode carries, and that of the free path needn't be the product of the other two. These medians follow whichever modes still carry the heat, so more scattering can raise them.", "The carriers' speed along a direction is only its part that way, and the figures that name no direction are of the mean.", "Branches are counted from the lowest at each wavevector.", "The phonons' mesh has 729 wavevectors, and a listed mode's share of the heat is that of all its equivalent wavevectors together. The modes nearest Γ also stand for the longer waves that the mesh misses, so their shares, and those of the lowest frequencies, depend on the mesh.", "Tunnelling between branches is in the conductivity, and is left out of the shares of the heat and of the medians.", "An element's sites are numbered in the order in which the structure lists them.", "Wavevectors q are in the reciprocal axes of the conventional cell.", "The values leave out spin–orbit coupling.", "The remaining notes are on the crystal's structure and ground state.", "The gap in r²SCAN+rVV10 is typically 20 to 30% too narrow, by our tests."], "caution": "Some of these results are doubtful; see the notes after them.", "values": {"conductivity_W_per_m_K": 7.5, "conductivity_by_axis_W_per_m_K": {"a": 10, "b": 10, "c": 1.7}, "isotopically_pure_conductivity_W_per_m_K": 7.5, "conductivity_in_100_nm_grains_W_per_m_K": 3.7, "conductivity_by_axis_within_one_100_nm_grain_W_per_m_K": {"a": 5.1, "b": 5.1, "c": 1.0}, "frequency_below_which_heat_is_carried_in_100_nm_grains_cm-1": {"50%": 57, "90%": 152}, "percent_of_heat_by_the_lowest_three_branches_in_100_nm_grains": 52, "lattice_thermal_diffusivity_mm2_per_s": 4.7, "isochoric_heat_capacity_MJ_per_m3_K": 1.6, "heat_carriers": {"median_free_path_nm": 120, "median_speed_km_per_s": 3.2, "median_lifetime_ps": 39, "percent_of_heat_capacity_that_carries_half_the_heat": 0.58}, "heat_carriers_along_the_best_direction": {"median_speed_km_per_s": 2.8, "median_lifetime_ps": 39, "percent_of_heat_capacity_that_carries_half_the_heat": 0.36}, "heat_carriers_along_the_worst_direction": {"median_speed_km_per_s": 1.6, "median_lifetime_ps": 39, "percent_of_heat_capacity_that_carries_half_the_heat": 0.24}, "frequency_below_which_heat_is_carried_cm-1": {"50%": 35, "90%": 128}, "percent_of_heat_by_frequency_cm-1": {"0 to 40": 65, "40 to 60": 9, "60 to 80": 4, "80 to 100": 7, "100 to 120": 4, "120 to 140": 4, "140 to 160": 3, "over 160": 4}, "percent_of_heat_by_branch": {"1": 21, "2": 28, "3": 24, "4": 1, "5": 2, "6": 9, "7 to 36": 16}, "modes_that_carry_the_most_heat": [{"branch": 3, "at": "q = (1/9, 0, 0)", "equivalent_wavevectors": 6, "frequency_cm-1": 34, "speed_km_per_s": 5.6, "lifetime_ps": 80, "percent_of_heat": 7.2}, {"branch": 3, "at": "q = (1/9, 0, 1/3)", "equivalent_wavevectors": 6, "frequency_cm-1": 34, "speed_km_per_s": 5.4, "lifetime_ps": 73, "percent_of_heat": 5.7}, {"branch": 2, "at": "q = (1/9, 0, 0)", "equivalent_wavevectors": 6, "frequency_cm-1": 21, "speed_km_per_s": 3.5, "lifetime_ps": 160, "percent_of_heat": 5.6}, {"branch": 3, "at": "q = (0, 1/9, 1/3)", "equivalent_wavevectors": 6, "frequency_cm-1": 34, "speed_km_per_s": 5.4, "lifetime_ps": 66, "percent_of_heat": 5.3}, {"branch": 2, "at": "q = (0, 1/9, 1/3)", "equivalent_wavevectors": 6, "frequency_cm-1": 22, "speed_km_per_s": 3.3, "lifetime_ps": 140, "percent_of_heat": 4.2}, {"branch": 2, "at": "q = (1/9, 0, 1/3)", "equivalent_wavevectors": 6, "frequency_cm-1": 22, "speed_km_per_s": 3.2, "lifetime_ps": 120, "percent_of_heat": 3.5}, {"branch": 3, "at": "q = (0, 1/9, 2/3)", "equivalent_wavevectors": 6, "frequency_cm-1": 37, "speed_km_per_s": 4.4, "lifetime_ps": 45, "percent_of_heat": 1.9}, {"branch": 3, "at": "q = (1/9, 0, 2/3)", "equivalent_wavevectors": 6, "frequency_cm-1": 37, "speed_km_per_s": 4.4, "lifetime_ps": 43, "percent_of_heat": 1.8}], "heat_capacity_weighted_anharmonic_linewidth_percent_of_frequency": 4.5, "cubic_forces_at_classical_thermal_displacements_percent_of_harmonic": 17, "four_phonon_percent_of_heat_carrying_phonons_scattering": 9, "tunnelling_percent_of_conductivity": 3}, "structure": {"cell": {"a": 7.334, "c": 18.008}, "sites": [["Hf", "3a", 0, 0, 0], ["Zr", "9e", 0.5, 0, 0], ["S", "6c", 0, 0, 0.2533], ["S", "18h", 0.1653, 0.8347, 0.0798]], "relaxed_in": "r²SCAN+rVV10", "starting_structure": "a calculated one from the Alexandria database"}, "ground_state": {"method": "r²SCAN+rVV10", "program": "dft", "energy_above_hull_meV_per_atom": 8, "magnetic_order": "none"}, "notes_on_the_results": {"notes": ["The conductivity would be 11% higher without four-phonon scattering, and 3% lower in the relaxation-time approximation.", "Our own correction for the longest sound waves, which phono3py's mesh samples poorly, gives 13% of the conductivity.", "The grains' walls are taken to scatter every phonon. The conductivity in grains includes 0.23 W/(m K) of tunnelling, which was calculated again with the walls' scattering added to the modes' widths. The values by axis within one grain include tunnelling.", "Tunnelling isn't calculated again for the mean values without four-phonon scattering and with one isotope of each element, but is held at 0.23 W/(m K).", "By the fitted force constants, the lowest optical mode at Γ is 56 cm⁻¹, moving the atoms mostly along c, with 61% of its kinetic energy on Hf, 26% on Zr and 12% on S; and the lowest mode of the waves that double the cell, at q = (0, 0, 3/2), is 18 cm⁻¹, moving the atoms mostly perpendicular to c, with 39% of its kinetic energy on Zr, 34% on S (26% on S2) and 26% on Hf. Under 40 cm⁻¹ the fit can be off by tens of cm⁻¹, and can hide a weak instability. A mode can be low because its atoms are heavy, so these shares needn't show which atom is held most loosely.", "At 300 K its phonons are strongly damped. Heat then also shifts their frequencies, which is left out, and can change the value by a third or more.", "A separate calculation of its harmonic spectrum, by frozen waves, found no imaginary mode at its own wavevectors.", "The remaining notes are on the crystal's structure and ground state.", "The crystal's relaxation began in space group C2/m with 12 atoms in the primitive cell, and ended within 0.03 Å of the higher symmetry of space group R-3m."]}, "run_times": {"this_property": ["Drawing of randomly displaced supercells: 2 s on 4 vCPUs (AMD EPYC).", "r²SCAN+rVV10 single point, 94 runs: from 6 s (36 atoms, 12 k-points) to 42 s (60 atoms, 9 k-points) on 16 vCPUs, summing to 26 min.", "r²SCAN DFPT permittivity and Born charges with their ground state (12 atoms, 72 k-points, 6×6×6 k-mesh for the density and further k-points of its own for the field's response): 76 s on 16 vCPUs (AMD EPYC).", "phono3py and FourPhonon, phonon Boltzmann transport with three-phonon scattering and randomly sampled four-phonon processes, after a fit of force constants to given forces (12 atoms, 729 three-phonon q-points): 4.7 min on 16 vCPUs (Intel Xeon).", "Together these used 8.5 vCPU-hours."]}}